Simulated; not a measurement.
{"formula": "CaCu3O4", "space_group": "Pm-3n", "property": "lattice thermal conductivity", "of": {"temperature_K": 300}, "method": {"name": "the phonons' Boltzmann equation with three-phonon, four-phonon and isotope scattering but none by spins, and wave-like tunnelling between branches, on forces from r²SCAN", "program": "The DFT code, phono3py 4.13 and FourPhonon 1.3, with our own scripts for the force constants", "known_error": "In our test of r²SCAN near 300 K on 44 crystals that are bonded in three dimensions, it lay typically 13% above single crystals' measured values and 50% above polycrystals', and one in ten was off by a factor of 2. None of those was a metal or a magnet, or held hydrogen."}, "notes": ["The crystal is taken as perfectly ordered, and any mixing of its elements on one kind of site, as in a solid solution, would usually lower the conductivity, and greatly if their masses differ widely.", "The conductivity is a mean over directions, for the perfect lattice as it is at 0 K, whether or not that survives to this temperature.", "The force constants were fitted to the forces in 20 randomly displaced supercells, without the long-range forces of Born charges, for which the crystal's gap in r²SCAN is too narrow.", "The strongest bonds set the cubic forces' share, which says little of a loosely held atom.", "The carriers' medians are weighted by the heat that each mode carries, and that of the free path needn't be the product of the other two. These medians follow whichever modes still carry the heat, so more scattering can raise them.", "Branches are counted from the lowest at each wavevector.", "The phonons' mesh has 343 wavevectors, and a listed mode's share of the heat is that of all its equivalent wavevectors together. The modes nearest Γ also stand for the longer waves that the mesh misses, so their shares, and those of the lowest frequencies, depend on the mesh.", "Tunnelling between branches is in the conductivity, and is left out of the shares of the heat and of the medians.", "The grains' walls are taken to scatter every phonon.", "The heat capacity and the diffusivity too are the vibrations' alone.", "Wavevectors q are in the reciprocal axes of the conventional cell.", "The remaining notes are on the crystal's structure and ground state.", "r²SCAN can choose the wrong magnetic order, or give one to a crystal that really has none."], "caution": "The crystal's structure or ground state is in some doubt; see the notes after the results.", "structure": {"cell": {"a": 5.544}, "sites": [["Ca", "2a", 0, 0, 0], ["Cu", "6c", 0.25, 0, 0.5], ["O", "8e", 0.25, 0.25, 0.25]], "relaxed_in": "r²SCAN", "starting_structure": "a calculated one from the Materials Project"}, "values": {"conductivity_W_per_m_K": 15, "isotopically_pure_conductivity_W_per_m_K": 16, "conductivity_in_100_nm_grains_W_per_m_K": 9.9, "frequency_below_which_heat_is_carried_in_100_nm_grains_cm-1": {"50%": 117, "90%": 290}, "percent_of_heat_by_the_lowest_three_branches_in_100_nm_grains": 64, "lattice_thermal_diffusivity_mm2_per_s": 4.9, "isochoric_heat_capacity_MJ_per_m3_K": 3.15, "heat_carriers": {"median_free_path_nm": 51, "median_speed_km_per_s": 3.7, "median_lifetime_ps": 13, "percent_of_heat_capacity_that_carries_half_the_heat": 1.4}, "frequency_below_which_heat_is_carried_cm-1": {"50%": 92, "90%": 231}, "percent_of_heat_by_frequency_cm-1": {"0 to 100": 54, "100 to 150": 29, "150 to 200": 5, "200 to 250": 3, "250 to 300": 3, "300 to 350": 1, "over 350": 5}, "percent_of_heat_by_branch": {"1": 18, "2": 28, "3": 30, "4": 5, "5": 2, "6": 0, "7 to 48": 17}, "modes_that_carry_the_most_heat": [{"branch": 3, "at": "q = (1/7, 0, 0)", "equivalent_wavevectors": 6, "frequency_cm-1": 64, "speed_km_per_s": 7.0, "lifetime_ps": 38, "percent_of_heat": 9.9}, {"branch": 2, "at": "q = (1/7, 1/7, 0)", "equivalent_wavevectors": 12, "frequency_cm-1": 53, "speed_km_per_s": 4.2, "lifetime_ps": 46, "percent_of_heat": 7.5}, {"branch": 3, "at": "q = (1/7, 1/7, 0)", "equivalent_wavevectors": 12, "frequency_cm-1": 80, "speed_km_per_s": 6.2, "lifetime_ps": 17, "percent_of_heat": 5.8}, {"branch": 3, "at": "q = (2/7, 1/7, 0)", "equivalent_wavevectors": 24, "frequency_cm-1": 123, "speed_km_per_s": 4.7, "lifetime_ps": 14, "percent_of_heat": 4.1}, {"branch": 2, "at": "q = (2/7, 1/7, 0)", "equivalent_wavevectors": 24, "frequency_cm-1": 73, "speed_km_per_s": 4.3, "lifetime_ps": 15, "percent_of_heat": 3.9}, {"branch": 2, "at": "q = (2/7, 1/7, 1/7)", "equivalent_wavevectors": 24, "frequency_cm-1": 79, "speed_km_per_s": 3.8, "lifetime_ps": 15, "percent_of_heat": 2.9}, {"branch": 3, "at": "q = (2/7, 1/7, 1/7)", "equivalent_wavevectors": 24, "frequency_cm-1": 128, "speed_km_per_s": 4.2, "lifetime_ps": 11, "percent_of_heat": 2.6}, {"branch": 3, "at": "q = (2/7, 0, 0)", "equivalent_wavevectors": 6, "frequency_cm-1": 117, "speed_km_per_s": 5.1, "lifetime_ps": 23, "percent_of_heat": 2.2}], "heat_capacity_weighted_anharmonic_linewidth_percent_of_frequency": 1.2, "cubic_forces_at_classical_thermal_displacements_percent_of_harmonic": 19, "four_phonon_percent_of_heat_carrying_phonons_scattering": 4, "tunnelling_percent_of_conductivity": 4}, "ground_state": {"method": "r²SCAN", "program": "dft", "energy_above_hull_meV_per_atom": 0, "magnetic_order": "antiferromagnetic"}, "notes_on_the_results": {"notes": ["The forces are those of the antiferromagnetic state that was calculated, at 0 K. Its spins then have less symmetry than the crystal, so the fit averages the force constants over their domains, and misses the harmonic forces by 3.6%. Heat that the spins carry is left out, and so is their scattering of phonons. That scattering would lower the lattice's part, above all where the spins are disordered. In our test at 300 K, MnF₂, MnO and MnTe, and NiO and Fe₂O₃ with a U, came out at 0.7 to 1.4 times their measured conductivities, but Cr₂O₃ at 3.4 times.", "The conductivity would be 4% higher without four-phonon scattering, and unchanged in the relaxation-time approximation.", "Our own correction for the longest sound waves, which phono3py's mesh samples poorly, gives 13% of the conductivity.", "Tunnelling isn't calculated again for the mean values without four-phonon scattering, with one isotope of each element and in grains, but is held at 0.58 W/(m K).", "By the fitted force constants, the lowest optical mode at Γ is 152 cm⁻¹, with 74% of its kinetic energy on Cu and 26% on O; and the lowest mode of the waves that double the cell, at X, is 82 cm⁻¹, moving the atoms mostly across the wavevector, with 65% of its kinetic energy on Cu and 26% on O.", "A separate calculation of its harmonic spectrum, by frozen waves, found no imaginary mode at its own wavevectors.", "The remaining notes are on the crystal's structure and ground state.", "In its magnetic order, a distortion strains the crystal by up to 0.2% and shifts atoms by up to 0.03 Å, which is averaged out in the structure that is given.", "Without a U, the gap in r²SCAN of a compound with moments on an open d shell can be several times too narrow."]}, "run_times": {"this_property": ["Drawing of randomly displaced supercells: 2 s on 4 vCPUs (AMD EPYC).", "r²SCAN single point, 24 runs (spin-polarised): from 1.9 min (96 atoms, 18 k-points) to 11 min (160 atoms, 36 k-points) on 16 vCPUs (AMD EPYC), summing to 1.9 h.", "phono3py and FourPhonon, phonon Boltzmann transport with three-phonon scattering and randomly sampled four-phonon processes, after a fit of force constants to given forces (16 atoms, 343 three-phonon q-points): 72 s on 16 vCPUs (AMD EPYC).", "Together these used 30 vCPU-hours."]}}